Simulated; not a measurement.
{"formula": "La5Bi", "space_group": "Cmmm", "property": "orbital make-up of the electronic states", "method": {"name": "r²SCAN, with Löwdin's projections of the states", "program": "our DFT code", "known_error": "In our tests on 61 crystals, our DFT code and VASP agreed within 0.05 eV on a centre and 1 point on a share nine times in ten, but another choice of orbitals often changes a share by 10 to 60% of itself, and typically moves a centre by 0.1 eV, or by 0.3 for an early metal's d and 0.7 for a metal's p."}, "notes": ["Our DFT code projects the states on free atoms' orbitals, made orthogonal by Löwdin's method, and our own script averages over energy, so counts and shares are approximate.", "A shell's centre is the mean energy of the middle 80% of its filled states, over all its element's atoms, and its marks are the means around their 10% and 90% points. Its count includes its share of the bonds, so a formally empty shell has one too.", "Energies are from the Fermi level, and states are counted down to −12 eV, or −17 for La 5d, Bi 6s and Bi 6p. A shell may have gaps between its marks, so its centre is a mean and needn't be a level. Weight in a distant band can pull a mark far out, and the centre too.", "Densities of states are of both spins, and are converged to about 5%, except beside narrow peaks and in dips. Those at the Fermi level are averaged over about 0.1 eV, so beside a steep edge they take in its tail.", "The rest of the states lies in shells that aren't named, such as most elements' outer s, or in no orbital, as between the atoms. Most metals' empty p shells aren't projected on, so their neighbours' counts and shares take in part of that weight.", "The d shell of La is wide enough to take in part of the neighbours' states, so its weight in the filled states and at the Fermi level can be too high.", "The f shell of La is empty in the free atom, so its count is mixed in from other states, and its weight in the filled states and at the Fermi level depends much on the projection.", "These states are calculated without spin–orbit coupling, which would split Bi 6p."], "caution": "The crystal's structure or ground state is in some doubt; see the notes after the results.", "values": {"filled_shells": {"La 5d": {"electrons_per_atom": 2.3, "centre_eV": -1.05, "lower_mark_eV": -2.9, "upper_mark_eV": -0.2}, "La 4f": {"electrons_per_atom": 0.1, "centre_eV": -0.72, "lower_mark_eV": -2.5, "upper_mark_eV": -0.1}, "Bi 6s": {"electrons_per_atom": 1.6, "centre_eV": -10.99, "lower_mark_eV": -11.1, "upper_mark_eV": -10.9}, "Bi 6p": {"electrons_per_atom": 3.5, "centre_eV": -2.74, "lower_mark_eV": -3.3, "upper_mark_eV": -1.7}}, "states_at_the_fermi_level_per_eV_per_atom": 1.18, "mean_states_per_eV_per_atom_in_ranges_from_the_fermi_level": {"−1.5 to 0 eV": 1.22, "−0.3 to 0 eV": 1.23, "0 to 0.3 eV": 1.24, "0 to 1.5 eV": 1.5}, "shares_at_the_fermi_level_percent": {"La 5d": 79, "La 4f": 9, "Bi 6p": 3, "the rest": 8}, "states_at_the_fermi_level_per_eV_per_atom_of_its_element": {"La 5d": 1.11, "La 4f": 0.13, "Bi 6s": 0.035, "Bi 6p": 0.24}}, "structure": {"cell": {"a": 5.028, "b": 16.463, "c": 5.035}, "sites": [["La", "2a", 0, 0, 0], ["La", "4i", 0, 0.3421, 0], ["La", "4j", 0, 0.1636, 0.5], ["Bi", "2c", 0.5, 0, 0.5]], "relaxed_in": "r²SCAN", "starting_structure": "a calculated one from the Alexandria database"}, "ground_state": {"method": "r²SCAN", "program": "our DFT code", "energy_above_hull_meV_per_atom": 99, "magnetic_order": "ferromagnetic"}, "notes_on_the_results": {"notes": ["Within 1.5 eV of the Fermi level the density of states, per eV and atom and averaged over about 0.1 eV, is highest (1.98) at the upper end of that range. Within 1.5 eV of the Fermi level it is lowest (0.53) at the lower end of that range.", "The remaining notes are on the crystal's structure and ground state.", "DFT often gives a metal weak moments that the real one lacks, so this one's may not be real."]}, "run_times": {"this_property": ["Our DFT code, r²SCAN single point with density of states, 4 runs (6 atoms, 2,548-point k-mesh for the density of states, spin-polarised): from 62 s (448 k-points) to 3.1 min (11×11×11 k-mesh) on 16 vCPUs, summing to 8.6 min."]}}